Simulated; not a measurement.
{"formula": "Nb5Rh6Ga", "space_group": "Immm", "property": "optical response and colour of a metal", "method": {"name": "r²SCAN", "program": "dft", "known_error": "In our tests on 21 metals, its reflectance near 633 nm missed the measured one by 4 percentage points in the median, but by 19 to 28 in copper, TiN and AuAl₂, and in an earlier test by 38 in VN."}, "notes": ["The spectrum is that of independent particles, without local fields or spin–orbit coupling. The free electrons' damping isn't calculated, but taken as 0.1 eV. The transitions between bands are smeared by 0.1 eV, and their lifetimes, which would smooth peaks and dips, are left out.", "A reflectance is a flat surface's at normal incidence, and the colour is that of its mirror reflection in daylight. They and ε are means over polarisations. The film is free-standing and has that mean ε, and the sunlight is AM1.5G. The sphere is far smaller than the wavelength, and a value for a range is a mean over photon energy. The dip is the lowest clear local minimum from 390 to 750 nm, and its place is only rough.", "The lowest plasmon is taken as the first energy at which ε₁ rises through zero with an ε₂ under 2, or under 5 if that zero is sharp. The strongest peak of energy loss can lie far higher. Over 8 eV ε₁ often grazes zero, so the plasmon can be many eV wide, and another zero could have counted. Its energy hasn't been tested against measurement."], "values": {"unscreened_plasma_energy_of_free_electrons_eV": 2.73, "least_unscreened_plasma_energy_over_polarisations_eV": 2.02, "polarisation_of_plasmon_and_onset": "along b", "lowest_plasmon_eV": 13.45, "interband_onset_eV": null, "reflectance_percent": {"450 nm": 57, "550 nm": 57, "633 nm": 60, "650 nm": 60}, "permittivity_at_633_nm": {"ε1": 0.3, "ε2": 30}, "dip_in_reflectance": {"wavelength_nm": 500, "reflectance_percent": 55}, "interband_ε2": {"0.5 eV": 67, "0.75 eV": 63, "1 eV": 60, "1.25 eV": 54, "1.5 eV": 44, "2 eV": 29, "3 eV": 25, "5 eV": 13}, "colour_CIELAB": {"L*": 80, "a*": 2, "b*": 1, "C*": 2}, "sunlight_absorbed_by_an_opaque_piece_percent": 38, "daylight_through_a_10_nm_film_percent": 16, "width_of_hyperbolic_range_eV": 0.0, "absorption_of_a_small_sphere_in_water_um2_per_um3": {"400 to 700 nm": 9.1, "700 to 1350 nm": 3.1}, "mean_interband_ε2_from_800_to_2500_nm": 58}, "structure": {"cell": {"a": 4.125, "b": 7.305, "c": 12.233}, "sites": [["Nb", "2a", 0, 0, 0], ["Nb", "4i", 0, 0, 0.3183], ["Nb", "4j", 0.5, 0, 0.1446], ["Rh", "4h", 0, 0.215, 0.5], ["Rh", "8l", 0, 0.2661, 0.1673], ["Ga", "2d", 0.5, 0, 0.5]], "relaxed_in": "r²SCAN", "starting_structure": "a guess, made by putting other elements into another crystal's structure, and relaxing or resizing it with learned potentials"}, "ground_state": {"method": "r²SCAN", "program": "dft", "energy_above_hull_meV_per_atom": 0, "magnetic_order": "none"}, "notes_on_the_results": {"notes": ["The free electrons' plasma energy is 2.73 eV (2.7 along a, 3.3 along b and 2.0 along c). The plasmon is given for light polarised along b, where the crystal conducts best. That polarisation's ε₁ first rises through zero at 0.68 eV, but with an ε₂ of 40 that is too damped to count as a plasmon. The lowest zero that is sharp, or has little loss, is the plasmon at 13.45 eV.", "For light polarised along b, the ε₂ of the transitions between bands is already over 1 at 0.3 eV, the lowest energy that is looked at, so no onset is given. A clear window, in which it stays under 1 just above the plasmon, is looked for only where the plasmon lies under 5 eV.", "At 633 nm, by axis, ε is −5.5 + 36i along a, 8.9 + 24i along b and −2.5 + 30i along c. Depending on the polarisation, it reflects 65% along a, 53% along b and 62% along c, a contrast of 13 points by the unrounded values.", "The absorption of a small sphere of it in water has no strong, clear peak between 0.5 and 5 eV, but rises to 41 μm² per μm³ by 5 eV. The sphere's plasmon needs ε₁ near −3.5 and a small ε₂.", "From 1.45 eV to 3.59 eV, ε₁ is negative for one polarisation and positive for another, and that is the widest of several such stretches. But to count as hyperbolic it has to be larger in size than ε₂ in both, and no such range is 0.05 eV wide. Within that stretch it comes nearest at 2.28 eV, where ε is −6.6 + 29i along a, 9.5 + 23i along b and 1.5 + 24i along c."]}, "run_times": {"this_property": ["r²SCAN single point with independent-particle optics (12 atoms, 324 k-points, 162-point k-mesh for the optics, 202 bands, k·p interpolation between the k-points): 3.9 min on 4 vCPUs (AMD EPYC)."]}}